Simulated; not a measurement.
{"fragment": "CH3CH(CH3)NCCH2", "formula": "C5H9N", "face": "NiSi(010)", "about": "Part of a network of reactions for the thermal atomic layer deposition of NiSi on itself. The slab was cut from the crystal at rev-vdW-DF2's lattice (a = 5.156, b = 3.364, c = 5.600 Å), and is 6.7 Å thick, with its lowest 40% of atoms held and Ni and Si outermost. In rev-vdW-DF2 its surface energy is 16% above that of the lowest face that was tried, (111), at chemical potentials midway between those of the film's equilibria with its two neighbouring solids. In rev-vdW-DF2's tests of this slab with Cl, CO and an adatom, a finer k-mesh than the energies' moved an energy of adsorption by up to 0.01 eV (0.9%), a wider cell (where the site was the same) by 0.05 eV (3.9%), and more held layers by 0.03 eV (2.3%), where the percentages are of those energies' mean size. Large adsorbates in the wide cell also shift the top atoms sideways, by up to 0.5 Å, which those tests don't cover. ", "method": "Plane-wave PAW DFT. rev-vdW-DF2 made the structures and vibrations, from starts that learned potentials proposed, and r²SCAN+rVV10, optB88-vdW and RPBE are single points on those structures. optB88-vdW is close kin to rev-vdW-DF2, so their agreement shows little, and RPBE has no dispersion, so it binds large fragments too weakly. A star marks what is adsorbed. Each fragment is alone in its cell on a clean face, where a film that grows is crowded and rough. Energies are electronic, with no zero-point energy unless they say so. The slab is Ni40Si40, with its lowest 32 atoms held, in a cell of 1.16 nm² by 25 Å, with a dipole correction. Its k-mesh is 2×2 shifted for structures and 3×3 shifted for energies, which are extrapolated from a Gaussian smearing of 0.2 eV. Each energy had a search for lower electronic states. rev-vdW-DF2's also tested for a magnet, and the other methods have spin only where it found one. Free molecules and solids were relaxed in rev-vdW-DF2 too, in cells and meshes of their own, and each method has one cutoff for them and the slab. Atoms count as bonded within 1.22 times the sum of their covalent radii plus 0.1 Å, and hollows of different stacking aren't told apart. Wavenumbers are with the slab held still, so by the reduced mass the stretch of a bond to one of its atoms is too low, by up to about half where that atom is much the lighter.", "search": "The learned potential PET-MAD relaxed 112 starts, which were made by docking it at random sites. It then tried 96 changes to the lowest. Another learned potential relaxed 144 more starts. DFT relaxed 5 of the proposed structures.", "known_errors": ["Against 9 binding energies of H, O and small molecules on Ru, Rh and Ir, derived from measurements, the mean absolute error was 0.33 eV (29% of the mean size) in rev-vdW-DF2, 0.49 (43%) in r²SCAN+rVV10, 0.33 (29%) in optB88-vdW and 0.29 (25%) in RPBE. In rev-vdW-DF2, all of them were too strong. RPBE's error is mostly that of NH₃ and two alkanes, which it binds too weakly or not at all. In rev-vdW-DF2, 7 differences between them of over 0.2 eV (0.61 on average) were 25% off, and 100% had the right sign. So rev-vdW-DF2 missed our pass mark (0.2 eV and 25%, with differences under 50% off and 85% right in sign). Trends between faces are barely tested. No measured case had a halogen, a precursor or a large ligand, or was on Mo or a compound.", "A random 75 early fragments were searched again, about three times as hard and from another seed. In rev-vdW-DF2 that found a state over 0.1 eV lower (3% of a mean formation energy) in 6 of them, by at most 0.8 eV. The larger ones among them had had about 50 to 65 starts on PET-MAD, where later ones have 112."], "adsorption_energy_eV": {"reaction": "CH3CH(CH3)NCCH2(g) → CH3CH(CH3)NCCH2*", "rev-vdW-DF2": -2.9, "r²SCAN+rVV10": -3.32, "optB88-vdW": -2.9, "RPBE": -1.47, "range": "1.85 eV, 70% of their mean size (0.42 eV without RPBE)", "signs": "agree"}, "formation_energy_eV": {"reaction": "5 CH4(g) + NH3(g) → CH3CH(CH3)NCCH2* + 7 H2(g)", "rev-vdW-DF2": 3.26, "r²SCAN+rVV10": 3.58, "optB88-vdW": 3.18, "RPBE": 5.31, "range": "2.13 eV, 56% of their mean size (0.40 eV without RPBE)", "signs": "agree"}, "desorption": {"about": "Whole, by detailed balance with an ideal gas, assuming that every collision sticks with no barrier, on 15 sites a nm². It may react sooner. The adsorbate's atoms vibrate harmonically on a rigid slab, with imaginary modes and those under 50 cm⁻¹ raised to that, which understates the entropy of what is loosely bound.", "°C": [200, 300, 400], "rev-vdW-DF2_zero_point_change_on_adsorbing_eV": 0.06, "free_energy_of_adsorption_at_10_Pa_eV": {"rev-vdW-DF2": [-1.39, -1.08, -0.78], "r²SCAN+rVV10": [-1.81, -1.5, -1.2], "optB88-vdW": [-1.39, -1.08, -0.78], "RPBE": [0.04, 0.35, 0.65]}, "log10_rate_constant_per_s": {"rev-vdW-DF2": [-10.9, -5.6, -2.0], "r²SCAN+rVV10": [-15.3, -9.3, -5.1], "optB88-vdW": [-10.8, -5.6, -1.9], "RPBE": [4.4, 7.0, 8.8], "range": [19.7, 16.3, 13.9], "range_without_RPBE": [4.5, 3.7, 3.2]}}, "in_rev-vdW-DF2": {"bonded": "C to 1 Ni; C to 1 Ni and 1 Si; N to 1 Si", "bonds_to_the_slab_Å": {"C1–Ni(s)": [2.15], "C4–Si(s)": [1.9], "C4–Ni(s)": [2.19], "N5–Si(s)": [1.77]}, "own_bonds_Å": {"C1–C4": 1.4, "C4–N5": 1.4, "N5–C6": 1.49, "C6–C8": 1.53, "C6–C12": 1.52}, "bader_charge_e": -1.4, "bader_charges_e": {"C1": -0.14, "C4": -0.3, "N5": -1.41, "C6": 0.34, "C8": 0.02, "C12": 0.01}, "work_function_eV": {"clean": 5.01, "with_it": 4.31}, "d_band_centre_of_the_bonded_atoms_when_clean_eV": -1.77, "largest_move_of_a_slab_atom_Å": 0.22, "wavenumbers_cm-1": "45 65 113 155 191 220 247 272 307 353 407 418 466 507 672 690 841 860 893 901 926 984 1107 1111 1136 1153 1296 1302 1324 1341 1359 1411 1420 1433 1438 1441 2860 2914 2950 2967 2989 3008 3012 3019 3109", "poses_and_their_eV_above_it_on_the_structures_mesh": [["C to 1 Ni; C to 1 Ni and 1 Si; N to 1 Si", 0.0], ["C to 1 Ni; C to 1 Ni and 1 Si; N to 1 Si", 0.05], ["C to 1 Si (×2); N to 1 Si", 0.23], ["C to 1 Si; N to 1 Si", 0.28]], "structure_Å": "C1 0.00 0.00 2.17; H2 0.65 -0.85 2.38; H3 0.12 0.87 2.82; C4 -1.17 -0.17 1.42; N5 -2.25 0.72 1.51; C6 -2.78 1.05 2.86; H7 -1.94 0.88 3.56; C8 -3.92 0.11 3.24; H9 -4.78 0.27 2.57; H10 -4.25 0.28 4.27; H11 -3.61 -0.94 3.14; C12 -3.19 2.52 2.97; H13 -4.02 2.75 2.27; H14 -2.35 3.19 2.73; H15 -3.54 2.74 3.98; Ni(s) 0.50 0.31 0.10; Si(s) -1.03 -1.44 0.01; Si(s) -3.12 1.13 0.02"}, "run_times": ["a search for a fragment's poses with the learned potential PET-MAD (95 atoms): 937 s on 16 vCPUs (Intel Xeon).", "relaxations with a learned potential, and not DFT (95 atoms): 29 s on one shared H100.", "rev-vdW-DF2 relaxation of a slab, 6 runs (80 to 95 atoms): 40 to 569 s each on 16 vCPUs (AMD EPYC, Intel Xeon).", "rev-vdW-DF2 single point on a slab, with a search for lower electronic states, 3 runs (80 to 95 atoms): 38 to 545 s each on 16 vCPUs (Intel Xeon).", "r²SCAN+rVV10 single point on a slab, with a search for lower electronic states, 2 runs (80 to 95 atoms): 156 to 477 s each on 16 vCPUs (AMD EPYC, Intel Xeon).", "optB88-vdW single point on a slab, with a search for lower electronic states, 2 runs (80 to 95 atoms): 35 to 66 s each on 16 vCPUs (AMD EPYC).", "RPBE single point on a slab, with a search for lower electronic states, 2 runs (80 to 95 atoms): 28 to 49 s each on 16 vCPUs (AMD EPYC).", "rev-vdW-DF2 force constants of an adsorbate by finite differences in the DFT code, 3 runs (95 atoms): 553 to 754 s each on 16 vCPUs (AMD EPYC, Intel Xeon)."]}